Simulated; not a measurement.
{"formula": "ZrS2", "space_group": "P6_3mc", "property": "point defect", "of": {"defect": "Ta on Zr's site"}, "method": {"name": "r²SCAN+rVV10 supercell at one k-point, searched from several starting structures in PBEsol, corrected for its size, and set against HSE06's band edges", "program": "VASP 6.6.1, with our DFT code for the band edges and the permittivity, and pydefect 0.10.1 for the correction"}, "notes": ["Charges from +1 to −1 were calculated, in a supercell of 54 atoms whose images lie 11.0 Å apart. There, at one mean-value k-point, away from Γ, VASP relaxed nine defect structures with PBEsol, and then, with r²SCAN+rVV10, the best at each charge that the defect held. A relaxation stops, often at its first step in the second functional, once it is predicted to gain under 4 meV more in the first or 8 meV in the second, and that gain is counted. One that runs out of steps may have up to 50 meV left. The size correction (after Kumagai and Oba) uses a static permittivity of 5 to 43 by axis.", "The remaining notes are on the crystal's structure and ground state.", "The gap in r²SCAN+rVV10 is typically 20 to 30% too narrow, by our tests."], "caution": "Some of these results are doubtful; see the notes after them.", "structure": {"cell": {"a": 3.677, "c": 11.854}, "sites": [["Zr", "2b", "1/3", "2/3", 0], ["S", "2a", 0, 0, 0.1216], ["S", "2b", "1/3", "2/3", 0.3785]], "relaxed_in": "r²SCAN+rVV10", "starting_structure": "a calculated one from the Open Quantum Materials Database"}, "values": {"host_band_gap_eV": 1.78, "stable_charges": [1, 0], "further_charges_may_be_stable": true, "transition_levels": [{"charges": "+1/0", "above_valence_band_eV": null, "below_conduction_band_eV": null}], "formation_energy_with_fermi_level_at_valence_band_top_eV": {"+1": -0.78, "0": null, "-1": 2.62}, "formation_energy_with_fermi_level_in_mid_gap_eV": 0.12, "growth_for_these_energies": {"favours_the_defect": "most", "chemical_potentials_from_elements_at_0_K_eV": {"Ta": -2.26, "Zr": -4.01}, "in_equilibrium_with": ["solid TaS₂ from the Materials Project"]}, "unpaired_electrons": {"+1": 0, "0": 1}}, "ground_state": {"method": "r²SCAN+rVV10", "program": "our DFT code", "energy_above_hull_meV_per_atom": 0, "magnetic_order": "none"}, "notes_on_the_results": {"notes": ["Aligned by the mean electrostatic potential, HSE06's valence-band top lies 0.31 eV below r²SCAN+rVV10's, and its conduction-band bottom 0.19 eV above r²SCAN+rVV10's, whose gap is 1.29 eV with the supercell's settings. Unless it is said below, a deep level stays put while those edges move, so its depth changes by that edge's shift.", "It isn't known whether the defect can turn negative.", "At a charge of +1, it has 6 S at 2.44 to 2.50 Å, where Zr had 6 S at 2.57 Å. At a charge of 0 the defect has the localised electron. 36% of its orbital is on one Ta, with 24% in all on two Zr nearby. The Ta's 6 bonds to S, of 2.44 to 2.50 Å, change by between −0.02 and +0.03 Å.", "The following capture's numbers are only for information, and aren't settled, since the energy of one of its two charges isn't. At a charge of 0 the defect can capture a hole from the valence-band top, which frees 1.25 eV. The atoms then move, by 0.9 amu^½ Å in mass-weighted distance, and give 0.23 eV to phonons, so the emission peaks at 1.01 eV. Of that relaxation, 0.18 eV is the correction for the cell's size, mostly for the ions' polarisation beyond it. The motion and its forces are only those within the cell. They relax too little within the cell for the phonons' energy to be told from noise, but by a classical estimate the band is 0.26 eV wide at half its height at 300 K. As it came, that energy is 36 meV, for a Huang–Rhys factor of 6.5, which is only for information. The two states' parabolas cross 1.1 eV up, which is the classical barrier to capture without light. Any error in HSE06's gap passes into these energies.", "Where Ta has a partly filled d or f shell, its levels are less sure, since r²SCAN misplaces such a shell. At a charge of −1 the extra electrons spread widely from each of the search's usual starting structures that settled in PBEsol, whose conduction band lies too low. So three distorted starting structures were relaxed again at a k-point where that band lies 0.20 eV higher. None gave a settled structure with those electrons localised in the gap. A DX centre isn't ruled out.", "At a charge of 0 the electron is loosely trapped. In our tests such ones came out up to 1.1 eV deeper than in HSE06, so that charge's energy and levels aren't settled.", "These numbers aren't settled, and are only for information. With the Fermi level at the valence-band top, the formation energy came out at 0.47 eV at a charge of 0. A localised carrier's energy is from an orbital of the distorted cell without it, and moves with its band edge from r²SCAN to HSE06. Counted from the valence-band top, the runs put the level (+1/0) at 1.25 eV.", "With the Fermi level less than 0.78 eV above the valence-band top its energy is below zero, so it would form until it had pushed the Fermi level back.", "At a charge of −1, where it isn't stable, the last carriers may be the band's own, which only so small a cell holds near the defect. Only the nearest neighbours are listed, so longer bonds may be left out."], "on_the_method": {"known_error": "Twenty donors' levels were 0.15 eV from measured ones on average, but the seven deeper than 0.1 eV were 0.4 off and the worst 1.4; formation energies were 0.5 eV off for Schottky and Frenkel pairs, nearly all in halides, and a like calculation of neutral oxygen vacancies was 0.8 eV off."}}, "run_times": {"this_property": ["Our DFT code, r²SCAN single point, 2 runs (6 atoms): 6 s (72 k-points) and 8 s (400 k-points) on 4 vCPUs (AMD EPYC).", "Our DFT code, r²SCAN single point with band energies, 4 runs (6 atoms): from 6 s (72 k-points, bands at 24 k-points) to 9 s (72 k-points, bands at 64 k-points) on 4 vCPUs (AMD EPYC), summing to 30 s.", "Our DFT code, HSE06 single point with band energies (6 atoms, 192 k-points, bands at 1 k-point): 22 s on 16 vCPUs (AMD EPYC).", "Our DFT code, r²SCAN DFPT Γ-point phonons, permittivity and Born charges with their ground state (6 atoms, 192 k-points, 576-point k-mesh for the density and further k-points of its own for the field's response): 22 s on 16 vCPUs (AMD EPYC).", "pydefect, finite-size charge corrections, 15 runs: 2 to 4 s each on 4 vCPUs (AMD EPYC), summing to 45 s.", "Its runs, timed or not, include those on the perfect crystal, and any on an element, but not those behind its hull of competing phases."]}}